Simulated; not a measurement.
{"formula": "La4SbTe2Se", "space_group": "P2/m", "property": "relaxed structure and formation energy", "method": {"name": "r²SCAN+rVV10", "program": "dft", "known_error": "On compounds with a large volume per atom in our tests, it missed measured formation enthalpies by 0.06 eV per atom and volumes by 1.7% on average."}, "notes": ["A learned potential took the relaxation's first steps, and DFT finished it. No distortion of lower symmetry was looked for, except any that an order of spins or orbitals brings, so the crystal may be unstable against one.", "The values with spin–orbit coupling rest on a further run, with no atom moved. All the others leave it out.", "The hull is built from a list of measured and predicted phases of these elements, in the same method. Most of those were relaxed by a learned potential and then loosely by DFT, which in a few left the potential's cell as it was.", "The states at the Fermi level are averaged over about 0.1 eV.", "A label such as La1 counts that element's sites, in the structure's order.", "Our list of phases has no other structure of this formula, so none was compared."], "values": {"formation_energy_eV_per_atom": -1.881, "energy_above_hull_meV_per_atom": 14, "cohesive_energy_eV_per_atom": 5.31, "band_gap_eV": 0.0, "states_at_fermi_level_per_eV_per_atom": 0.5, "unenhanced_sommerfeld_coefficient_mJ_per_K2_per_mol_of_atoms": 1.18, "density_g_per_cm3": 6.44, "volume_Å3_per_atom": 32.62, "magnetic_order": "none", "formation_energy_with_spin_orbit_eV_per_atom": -1.878, "band_gap_with_spin_orbit_eV": 0.0, "states_at_fermi_level_with_spin_orbit_per_eV_per_atom": 0.5, "dimensions_of_bonding": 3, "is_polar": false, "nearest_neighbours_Å": {"La–Se": 3.09, "La–Sb": 3.16, "La–Te": 3.23}, "neighbours": {"La1": "2 Se at 3.09 Å, 1 Sb at 3.16 Å and 3 Te (1 at 3.23 and 2 at 3.31 Å)", "La2": "1 Se at 3.09 Å, 2 Sb at 3.17 Å and 3 Te (2 at 3.23 and 1 at 3.30 Å) [LaSeTe₃, with angles of 87, 88, 92 and 178°]", "Sb": "6 La (2 at 3.16 and 4 at 3.17 Å) [octahedron, angles 87 to 93°]", "Te1": "6 La (2 at 3.30 and 4 at 3.31 Å)", "Te2": "6 La at 3.23 Å", "Se": "6 La at 3.09 Å"}, "lowest_mixture_of_other_formulas": [{"formula": "La3SbTe2", "space_group": "Immm", "share_of_atoms": 0.75, "formation_energy_eV_per_atom": -1.768, "structure_is_from": "Alexandria"}, {"formula": "LaSe", "space_group": "Fm-3m", "share_of_atoms": 0.25, "formation_energy_eV_per_atom": -2.274, "structure_is_from": "the Materials Project"}], "energy_above_that_mixture_meV_per_atom": 14}, "structure": {"cell": {"a": 7.79, "b": 4.501, "c": 7.883, "beta": 109.26}, "sites": [["La", "2m", 0.2646, 0, 0.7697], ["La", "2n", 0.2536, 0.5, 0.2368], ["Sb", "1a", 0, 0, 0], ["Te", "1f", 0, 0.5, 0.5], ["Te", "1g", 0.5, 0, 0.5], ["Se", "1e", 0.5, 0.5, 0]], "relaxed_in": "r²SCAN+rVV10", "before_relaxation": {"source": "a calculated one from the Alexandria database", "space_group": "P2/m", "cell": {"a": 7.819, "b": 4.513, "c": 7.896, "beta": 109.22}, "sites": [["La", "2m", 0.2646, 0, 0.7691], ["La", "2n", 0.2543, 0.5, 0.2372], ["Sb", "1a", 0, 0, 0], ["Te", "1f", 0, 0.5, 0.5], ["Te", "1g", 0.5, 0, 0.5], ["Se", "1e", 0.5, 0.5, 0]]}}, "notes_on_the_results": {"notes": ["The formation energy is relative to double hcp La, rhombohedral Sb, trigonal Te and trigonal Se.", "No lower state came from starting with parallel or opposed spins."]}, "run_times": {"relaxation_and_ground_state": ["The learned potential PET-MAD, first guess at the structure, which DFT may not use (8 atoms): 11 s on 4 vCPUs (AMD EPYC).", "r²SCAN+rVV10 single point, 2 runs (8 atoms): 28 s (120 k-points, light settings) and 29 s (32 k-points, spin-polarised) on 4 vCPUs (AMD EPYC).", "r²SCAN+rVV10 single point, 9 runs: from 20 s (8 atoms, 336 k-points) to 60 s (16 atoms, 60 k-points, spin-polarised, light settings) on 16 vCPUs, summing to 5.8 min.", "r²SCAN+rVV10 relaxation (8 atoms, 128 k-points, 5 steps): 48 s on 16 vCPUs (Intel Xeon).", "r²SCAN+rVV10 single point with band energies (8 atoms, 168 k-points, bands at 265 k-points): 47 s on 16 vCPUs (Intel Xeon).", "r²SCAN+rVV10 single point with density of states (8 atoms, 80 k-points, 640-point k-mesh for the density of states): 20 s on 16 vCPUs (Intel Xeon).", "r²SCAN+rVV10+SOC single point with density of states (8 atoms, 80 k-points, 640-point k-mesh for the density of states): 4.2 min on 16 vCPUs (AMD EPYC).", "Together these used 3.2 vCPU-hours."]}}